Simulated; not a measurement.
{"material": "R-3c Ni₃C(01-12) on Fm-3m PtIn₂(111)", "family": "joints between two conductors", "design": {"substrate": "PtIn2", "film": "Ni3C", "fit": 1}, "method": "One abrupt interface between two stoichiometric slabs in vacuum, at 0 K, with the film strained to the substrate. Indices are on the axes of each space group's standard setting. Each crystal was relaxed beforehand in r²SCAN+rVV10 in VASP. The learned potential PET-MAD ranked its faces and endings, and with D3 chose the arrangement, and but for magnetic metals and some other magnets set the film's thinning and inner displacements and each slab's far face, which DFT holds as they are. r²SCAN+rVV10 in our DFT code (PAW, 480 eV, dipole correction) relaxed up to 6 Å on each side of the interface, and the same atoms of each slab alone, for up to three pairs of endings. The values are those of the pair with the highest work of separation less the cost of its two cuts, which is the potential's less what the bare slabs gain in DFT.", "check_against_measurements": {"summary": "The works were compared with published values for 30 pairs. The 6 pairs of solid elements, whose values rest on estimated surface energies, were 0.27 J/m² off (root mean square), but the 24 of a metal on a carbide, nitride or boride, mostly measured as liquid drops and then raised by 28% (the median by which the solid metals' calculated surface energies exceed their liquids' measured surface tensions), were 1.3 J/m² too high on average, and their differences hardly beat predicting none (1.15 against 1.26 J/m²). The work functions of 41 faces, nearly all of elements, were 0.31 eV off, and 0.11 eV too low on average. Works between other compounds, and the distance, are unchecked. About a fifth of the library was added after this comparison: most of its magnets, ordered alloys and semimetals, every crystal of over 24 atoms, and those with Pr, Nd or a noble gas.", "properties": {"work of separation": {"bar": "missed, with an error in a change of 1.18 J/m², against a bar of 0.45 and 1.44 for predicting no change", "least_change_taken_as_resolved": "1.45 J/m²"}, "contact potential": {"bar": "missed, with an error in a change of 0.41 eV, against a bar of 0.30 and 0.82 for predicting no change", "least_change_taken_as_resolved": "0.45 eV"}}}, "warnings": ["Nothing tests how far the two crystals would react in time, or whether this interface could be grown. Other faces, endings or oxygen contents can give very different values."], "substrate": {"formula": "PtIn2", "space_group": "Fm-3m", "lattice_lengths_A": [6.387, 6.387, 6.387], "face": "(111)", "cells_in_the_ending": 1, "outer_planes_before_relaxing": "In, Pt at 0.9 Å, In at 1.8 Å", "on_the_relaxed_bare_face": "each element's outermost atom lies at a depth of 0.0 Å for In and 0.9 Å for Pt", "bare_work_function_eV": 4.28}, "film": {"formula": "Ni3C", "space_group": "R-3c", "lattice_lengths_A": [4.548, 4.548, 12.779], "face": "(01-12)", "cells_in_the_ending": 1, "outer_planes_before_relaxing": "Ni₂, Ni₂ at 1.1 Å, C₂ at 1.7 Å, Ni₂ at 2.3 Å", "on_the_relaxed_bare_face": "each element's outermost atom lies at a depth of 0.0 Å for Ni and 1.5 Å for C", "note": "The lattice lengths are the unstrained crystal's, and the bare levels the strained film's.", "bare_work_function_eV": 4.56}, "fit": "3 cells of Ni₃C(01-12) on 4 of PtIn₂(111), with [2-1-10] along [10-1], in 70.7 Å² and 144 atoms; the film is strained by +4.2% and −0.7% in the plane and −1.1% along its normal", "values": {"work_of_separation_J_per_m2": 2.9, "shortest_distance_across_A": 2.44, "contact_potential_eV": 0.28}, "standard_errors": {}, "definitions": {"work_of_separation_J_per_m2": "The energy to part the interface into two relaxed slabs, with the film still strained.", "shortest_distance_across_A": "The shortest distance between an atom of the substrate and one of the film.", "contact_potential_eV": "The film's work function less the substrate's, on the bare faces that join."}, "search": ["the learned potential PET-MAD, with D3's dispersion, relaxed 32 placings of 2 pairs of endings, and has a work of separation of 2.87 J/m² for this one", "PtIn₂ ends, before relaxing and in one cell of its face, in In, Pt at 0.9 Å, In at 1.8 Å", "Ni₃C ends, before relaxing and in one cell of its face, in Ni₂, Ni₂ at 1.1 Å, C₂ at 1.7 Å, Ni₂ at 2.3 Å"], "other_endings": ["in the same DFT with Ni₃C ending in Ni₂, C₂ at 0.6 Å, Ni₂ at 1.2 Å, Ni₂ at 2.3 Å, which ranks 0.99 J/m² behind: contact potential +0.66 eV and work of separation 1.90 J/m², with a bare work function of 4.94 eV for Ni₃C and Ni–In nearest across (its joined cell's furthest atom, of In, moved 0.38 Å)"], "bonding": "shortest distance across 2.44 Å (Ni–In, the film's atom first); contacts within 1.17 times their covalent radii and 0.7 Å of both atoms' shortest: Ni–In 24.1 per nm² at 2.44–3.07 Å, Ni–Pt 8.5 per nm² at 2.56–2.77 Å", "structure": {"cell_A": [[4.516, 0.0, 0.0], [0.0, 15.644, 0.0], [0.0, 0.0, 40.32]], "symbols": "In Pt In In Pt In In Pt In In Pt In In Pt In In Pt In In Pt In In Pt In In Pt In In Pt In In Pt In In Pt In In Pt In In Pt In In Pt In In Pt In Ni Ni C C Ni Ni Ni Ni Ni Ni C C Ni Ni Ni Ni Ni Ni C C Ni Ni Ni Ni Ni Ni C C Ni Ni Ni Ni Ni Ni C C Ni Ni Ni Ni Ni Ni C C Ni Ni Ni Ni Ni Ni C C Ni Ni Ni Ni Ni Ni C C Ni Ni Ni Ni Ni Ni C C Ni Ni Ni Ni Ni Ni C C Ni Ni Ni Ni Ni Ni C C Ni Ni Ni Ni Ni Ni C C Ni Ni Ni Ni", "substrate_atoms": 48, "positions_from_the_learned_potential_A": [[0.01, 2.61, 7.18], [0.01, 15.64, 8.02], [2.26, 1.3, 8.94], [0.0, 0.0, 10.78], [2.26, 1.3, 11.7], [0.0, 2.61, 12.62], [2.26, 1.3, 14.46], [4.51, 2.62, 15.43], [4.51, 0.02, 16.37], [4.49, 2.65, 18.23], [4.39, 15.57, 19.15], [2.04, 1.29, 19.92], [2.26, 6.52, 7.18], [2.26, 3.91, 8.02], [0.01, 5.22, 8.94], [2.26, 3.91, 10.78], [4.52, 5.21, 11.7], [2.26, 6.52, 12.62], [4.52, 5.21, 14.46], [2.25, 6.49, 15.37], [2.25, 3.9, 16.42], [2.23, 6.52, 18.13], [2.31, 3.96, 19.23], [0.22, 5.38, 20.13], [0.01, 10.43, 7.18], [0.01, 7.82, 8.02], [2.26, 9.13, 8.94], [0.0, 7.82, 10.78], [2.26, 9.13, 11.7], [0.0, 10.43, 12.62], [2.26, 9.13, 14.46], [0.01, 10.4, 15.31], [4.51, 7.78, 16.28], [0.12, 10.35, 18.0], [4.42, 7.83, 19.03], [2.07, 9.19, 19.96], [2.26, 14.34, 7.18], [2.26, 11.73, 8.02], [0.01, 13.04, 8.94], [2.26, 11.74, 10.78], [4.52, 13.04, 11.7], [2.26, 14.34, 12.62], [4.52, 13.04, 14.46], [2.25, 14.37, 15.36], [2.28, 11.75, 16.16], [2.24, 14.35, 18.09], [2.46, 11.69, 18.82], [0.3, 12.86, 19.75], [1.8, 6.35, 33.14], [0.98, 3.75, 33.14], [0.22, 2.06, 32.86], [2.56, 4.67, 32.86], [3.25, 3.02, 32.32], [4.04, 5.63, 32.32], [1.76, 4.91, 31.14], [1.03, 2.3, 31.14], [4.04, 4.2, 30.08], [3.26, 1.59, 30.08], [2.53, 5.16, 29.5], [0.26, 2.55, 29.5], [1.01, 6.12, 28.93], [1.78, 3.52, 28.93], [3.97, 2.81, 27.85], [3.32, 5.42, 27.85], [1.78, 2.08, 26.76], [1.0, 4.69, 26.76], [0.28, 3.06, 26.18], [2.51, 5.66, 26.18], [3.28, 4.02, 25.63], [4.06, 1.39, 25.72], [1.74, 5.88, 24.49], [1.09, 3.36, 24.52], [3.98, 5.18, 23.37], [3.43, 2.51, 23.59], [2.49, 6.2, 22.78], [0.28, 3.57, 22.82], [1.34, 2.09, 22.3], [1.74, 4.59, 22.15], [3.78, 3.33, 21.29], [2.95, 6.84, 21.1], [1.8, 1.13, 33.14], [0.98, 14.17, 33.14], [0.22, 12.49, 32.86], [2.56, 15.1, 32.86], [3.25, 13.45, 32.32], [4.04, 0.41, 32.32], [1.76, 15.34, 31.14], [1.03, 12.73, 31.14], [4.04, 14.63, 30.08], [3.26, 12.02, 30.08], [2.53, 15.59, 29.5], [0.26, 12.98, 29.5], [1.01, 0.91, 28.93], [1.78, 13.95, 28.93], [3.97, 13.24, 27.85], [3.32, 0.2, 27.85], [1.78, 12.51, 26.76], [1.0, 15.12, 26.76], [0.27, 13.47, 26.2], [2.51, 0.44, 26.2], [3.22, 14.39, 25.73], [4.04, 11.81, 25.67], [1.72, 0.72, 24.55], [1.07, 13.72, 24.55], [3.97, 15.5, 23.72], [3.26, 12.96, 23.56], [2.66, 0.91, 22.94], [0.21, 13.98, 22.9], [0.98, 12.37, 22.34], [1.54, 15.17, 22.23], [3.65, 14.18, 21.45], [3.89, 0.92, 21.56], [1.8, 11.56, 33.14], [0.98, 8.96, 33.14], [0.22, 7.28, 32.86], [2.56, 9.88, 32.86], [3.25, 8.23, 32.32], [4.04, 10.84, 32.32], [1.76, 10.13, 31.14], [1.03, 7.52, 31.14], [4.04, 9.41, 30.08], [3.26, 6.81, 30.08], [2.53, 10.37, 29.5], [0.26, 7.77, 29.5], [1.01, 11.34, 28.93], [1.78, 8.73, 28.93], [3.97, 8.03, 27.85], [3.32, 10.63, 27.85], [1.78, 7.29, 26.76], [1.0, 9.9, 26.76], [0.26, 8.25, 26.21], [2.52, 10.86, 26.21], [3.26, 9.21, 25.65], [4.04, 6.6, 25.62], [1.7, 11.13, 24.58], [1.06, 8.49, 24.58], [4.04, 10.43, 23.5], [3.23, 7.78, 23.5], [2.5, 11.39, 22.91], [0.22, 8.77, 22.96], [0.86, 7.1, 22.37], [1.83, 9.68, 22.5], [4.21, 9.14, 21.28], [3.24, 11.45, 21.27]], "relaxed_positions_A": [[0.01, 2.61, 7.18], [0.01, 15.64, 8.02], [2.26, 1.3, 8.94], [0.0, 0.0, 10.78], [2.26, 1.3, 11.7], [0.0, 2.61, 12.62], [2.26, 1.3, 14.46], [4.52, 2.63, 15.42], [4.51, 0.04, 16.39], [4.53, 2.65, 18.21], [4.41, 15.58, 19.18], [2.06, 1.32, 19.91], [2.26, 6.52, 7.18], [2.26, 3.91, 8.02], [0.01, 5.22, 8.94], [2.26, 3.91, 10.78], [4.52, 5.21, 11.7], [2.26, 6.52, 12.62], [4.52, 5.21, 14.46], [2.25, 6.51, 15.37], [2.26, 3.92, 16.41], [2.22, 6.53, 18.11], [2.37, 3.98, 19.21], [0.28, 5.38, 20.13], [0.01, 10.43, 7.18], [0.01, 7.82, 8.02], [2.26, 9.13, 8.94], [0.0, 7.82, 10.78], [2.26, 9.13, 11.7], [0.0, 10.43, 12.62], [2.26, 9.13, 14.46], [0.01, 10.41, 15.32], [4.51, 7.8, 16.31], [0.12, 10.34, 18.02], [4.4, 7.83, 19.07], [2.06, 9.18, 19.98], [2.26, 14.34, 7.18], [2.26, 11.73, 8.02], [0.01, 13.04, 8.94], [2.26, 11.74, 10.78], [4.52, 13.04, 11.7], [2.26, 14.34, 12.62], [4.52, 13.04, 14.46], [2.25, 14.38, 15.37], [2.28, 11.75, 16.19], [2.25, 14.35, 18.11], [2.46, 11.67, 18.85], [0.29, 12.87, 19.74], [1.79, 6.38, 33.16], [0.97, 3.77, 33.16], [0.22, 2.09, 32.88], [2.55, 4.69, 32.88], [3.25, 3.05, 32.34], [4.03, 5.65, 32.34], [1.75, 4.94, 31.16], [1.02, 2.33, 31.16], [4.04, 4.23, 30.1], [3.25, 1.62, 30.1], [2.52, 5.19, 29.52], [0.25, 2.58, 29.52], [1.0, 6.15, 28.95], [1.77, 3.54, 28.95], [3.97, 2.84, 27.88], [3.32, 5.44, 27.88], [1.77, 2.11, 26.79], [1.0, 4.71, 26.79], [0.27, 3.08, 26.2], [2.51, 5.68, 26.2], [3.26, 4.04, 25.66], [4.07, 1.4, 25.74], [1.73, 5.88, 24.51], [1.08, 3.35, 24.54], [3.97, 5.18, 23.4], [3.42, 2.5, 23.63], [2.48, 6.2, 22.8], [0.26, 3.55, 22.84], [1.34, 2.09, 22.31], [1.71, 4.58, 22.2], [3.77, 3.36, 21.32], [2.92, 6.75, 21.09], [1.79, 1.16, 33.16], [0.97, 14.2, 33.16], [0.22, 12.52, 32.88], [2.55, 15.12, 32.88], [3.25, 13.48, 32.34], [4.03, 0.44, 32.34], [1.75, 15.37, 31.16], [1.02, 12.76, 31.16], [4.04, 14.66, 30.1], [3.25, 12.05, 30.1], [2.52, 15.62, 29.52], [0.25, 13.01, 29.52], [1.0, 0.94, 28.95], [1.77, 13.97, 28.95], [3.97, 13.27, 27.88], [3.32, 0.23, 27.88], [1.77, 12.54, 26.79], [1.0, 15.14, 26.79], [0.26, 13.49, 26.22], [2.51, 0.46, 26.22], [3.21, 14.4, 25.75], [4.04, 11.83, 25.69], [1.71, 0.7, 24.57], [1.07, 13.71, 24.56], [3.96, 15.49, 23.74], [3.27, 12.96, 23.57], [2.65, 0.91, 22.96], [0.23, 13.99, 22.91], [0.98, 12.37, 22.32], [1.53, 15.19, 22.23], [3.68, 14.2, 21.46], [3.86, 0.93, 21.57], [1.79, 11.59, 33.16], [0.97, 8.99, 33.16], [0.22, 7.3, 32.88], [2.55, 9.91, 32.88], [3.25, 8.26, 32.34], [4.03, 10.87, 32.34], [1.75, 10.16, 31.16], [1.02, 7.54, 31.16], [4.04, 9.44, 30.1], [3.25, 6.84, 30.1], [2.52, 10.4, 29.52], [0.25, 7.79, 29.52], [1.0, 11.37, 28.95], [1.77, 8.76, 28.95], [3.97, 8.05, 27.88], [3.32, 10.66, 27.88], [1.77, 7.32, 26.79], [1.0, 9.93, 26.79], [0.25, 8.27, 26.23], [2.51, 10.88, 26.23], [3.25, 9.23, 25.66], [4.03, 6.62, 25.64], [1.7, 11.15, 24.59], [1.04, 8.49, 24.6], [4.02, 10.42, 23.52], [3.21, 7.78, 23.51], [2.49, 11.4, 22.92], [0.22, 8.77, 22.97], [0.85, 7.09, 22.39], [1.82, 9.69, 22.52], [4.21, 9.12, 21.3], [3.23, 11.45, 21.28]], "largest_force_eV_per_A": 0.013}, "run_times": ["structure search with the learned potential PET-MAD and D3 (144 atoms): 326 s on 16 vCPUs (AMD EPYC).", "r²SCAN+rVV10 relaxation of a slab in our DFT code, 5 runs (48 to 144 atoms): 77 to 1,353 s each on 16 vCPUs (AMD EPYC, Intel Xeon).", "r²SCAN+rVV10 single point of a slab in our DFT code, 5 runs (48 to 144 atoms): 62 to 504 s each on 16 vCPUs (AMD EPYC, Intel Xeon)."]}